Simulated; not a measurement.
{"formula": "Nd2CoPtO6", "space_group": "P2_1/c", "property": "refractive index and optical absorption", "method": {"name": "r²SCAN+U by independent particles, moved to HSE06's gap, without excitons, local fields, phonons or spin–orbit coupling", "program": "our DFT code", "known_error": "We have no test on magnets or with 4f electrons held in the core, and in our tests on 54 other crystals with direct gaps over 1.2 eV, it missed the refractive index measured below the gap by 3% on average."}, "notes": ["In a magnet one shift for all transitions is crude, and those within an ion's own shell, which colour many such crystals, are missing. If p, d or f levels of Pt form a band edge, spin–orbit coupling mixes them, which can brighten a weak or forbidden transition, though not one that parity forbids, and can shrink the spread between polarisations. The 4f electrons of Nd are held in the core, so every transition from or to them is missing, and the real crystal can absorb light below these onsets.", "The onsets share the error of HSE06's gap. In our tests on 44 magnetic insulators of 3d metals, HSE06 missed the measured gap, mostly an edge of absorption, by 0.7 eV on average, and was usually too wide.", "The remaining notes are on the crystal's structure and ground state.", "Nd is calculated as trivalent, with its 4f electrons held in the core, so their moment and levels are left out. Its PAW file is pslibrary's, regenerated with an added f projector that was set by agreement with VASP.", "VASP's runs for spin–orbit coupling didn't start from the ground state's filling of the orbitals, and with a U they may have ended in others.", "In our tests on oxides, the gap in r²SCAN with a U missed measured ones by 0.5 eV on average, and was about as often too wide as too narrow.", "The ground state's values with spin–orbit coupling are our DFT code's without it, plus the changes that VASP finds in r²SCAN+U, since our DFT code can't add it with our PAW files that hold 4f electrons in the core.", "r²SCAN+U can choose the wrong magnetic order, or give one to a crystal that really has none."], "values": {"refractive_index_at_long_wavelengths": 2.32, "electronic_permittivity": 5.36, "refractive_index_at_589_nm": 2.41, "refractive_index_at_589_nm_by_polarisation": {"perpendicular to the bc plane": 2.39, "along c": 2.41, "along b": 2.44}, "birefringence_at_long_wavelengths": 0.042, "birefringence_at_589_nm": 0.048, "abbe_number": 18, "onset_of_direct_absorption_at_1_per_μm_eV": 3.67, "onset_above_band_gap_eV": 0.37, "onset_of_direct_absorption_at_10_per_μm_eV": 3.89, "direct_absorption_at_589_nm_per_μm": 0, "efficiency_of_an_ideal_solar_cell_0.5_μm_thick_by_direct_absorption_percent": 0.7}, "structure": {"cell": {"a": 5.44, "b": 5.801, "c": 9.505, "beta": 124.87}, "sites": [["Nd", "4e", 0.2695, 0.067, 0.7501], ["Co", "2a", 0, 0, 0], ["Pt", "2d", 0.5, 0, 0.5], ["O", "4e", 0.151, 0.0314, 0.2511], ["O", "4e", 0.2469, 0.6953, 0.0498], ["O", "4e", 0.363, 0.2047, 0.0524]], "relaxed_in": "r²SCAN+U (U = 2.3 eV on Co)", "starting_structure": "a calculated one from the Open Quantum Materials Database"}, "ground_state": {"method": "r²SCAN+U", "program": "our DFT code", "energy_above_hull_meV_per_atom": 0, "magnetic_order_without_4f_moments": "antiferromagnetic"}, "notes_on_the_results": {"notes": ["Every transition is moved up by 1.15 eV, which makes the least direct gap 3.47 eV, as in HSE06. The band gap in HSE06 is 3.30 eV, and without phonons nothing is absorbed between the two.", "The transition across r²SCAN+U's least direct gap is forbidden or nearly so: its Kane energy 2|p|²/m is under 0.01 eV. The first transition at that point whose mean Kane energy is 1 eV or more lies 0.59 eV higher.", "Some polarisation reaches 1 per μm at 3.63 eV, and at 3.76 eV all of them do, a spread of 0.13 eV. The first polarisation lies along b and the last nearly perpendicular to the ab plane, 90° apart.", "Up to 10 eV, the mean ε₂, smoothed, has peaks of 4.6 at 4.2 eV and 6.2 at 8.5 eV."]}, "run_times": {"this_property": ["Our DFT code, HSE06 single point with band energies (40 atoms, 18 k-points, bands at 6 k-points, spin-polarised): 19 min on 32 vCPUs (AMD EPYC).", "Our DFT code, r²SCAN+U single point with independent-particle optics, 2 runs (40 atoms, 80 k-points, spin-polarised): 2.3 min (1 k-point for the optics, 135 empty bands) and 59 min (190 empty bands) on 16 vCPUs (AMD EPYC).", "Together these used 27 vCPU-hours."]}}